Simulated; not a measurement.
{"formula": "SrRh4Zn8", "space_group": "I4/mmm", "property": "electric field gradients and quadrupole couplings", "method": {"name": "r²SCAN", "program": "dft", "known_error": "In our tests on 74 crystals, 83 quadrupole couplings of various elements lay typically 10% from the measured ones, and within 25% four times in five, though small ones can be far off."}, "notes": ["The gradients are for atoms at rest. Vzz is the tensor's principal value of largest size. A coupling is the size of eQVzz/h, for the isotope's tabulated quadrupole moment Q (Stone, IAEA, INDC(NDS)-0833, 2021). A site's number counts its element's sites in the structure's order."], "caution": "Some of these results are doubtful; see the notes after them.", "values": {"sites": {"Sr": {"Vzz_1e21_V_per_m2": 4.72, "asymmetry": 0.0, "isotope": "87Sr", "quadrupole_coupling_size_MHz": 34.8, "highest_NQR_line_MHz": 5.8}, "Rh": {"Vzz_1e21_V_per_m2": -12.6, "asymmetry": 0.23}, "Zn1": {"Vzz_1e21_V_per_m2": 8.58, "asymmetry": 0.92, "Vzz_axis": "at right angles to c (along its bonds to Sr and Zn)", "isotope": "67Zn", "quadrupole_coupling_size_MHz": 25.3, "highest_NQR_line_MHz": 6.78}, "Zn2": {"Vzz_1e21_V_per_m2": -8.72, "asymmetry": 0.86, "Vzz_axis": "at right angles to c", "isotope": "67Zn", "quadrupole_coupling_size_MHz": 25.7, "highest_NQR_line_MHz": 6.96}}}, "structure": {"cell": {"a": 8.552, "c": 5.598}, "sites": [["Sr", "2a", 0, 0, 0], ["Rh", "8f", 0.25, 0.25, 0.25], ["Zn", "8i", 0.3381, 0, 0], ["Zn", "8j", 0.268, 0.5, 0]], "relaxed_in": "r²SCAN", "starting_structure": "a calculated one from the Alexandria database"}, "ground_state": {"method": "r²SCAN", "program": "dft", "energy_above_hull_meV_per_atom": 31, "magnetic_order": "none"}, "notes_on_the_results": {"notes": ["At Sr and Rh, a coarser mesh of k-points may change the gradient by up to a quarter, or by 0.04 × 10²¹ V/m² where it is small.", "Where the asymmetry is near 1, Vzz's sign and axis say little."]}, "run_times": {"this_property": ["r²SCAN single point with electric field gradients (13 atoms, 1,215 k-points): 13 s on 16 vCPUs (AMD EPYC).", "r²SCAN single point with electric field gradients (13 atoms, 500 k-points): 35 s on 4 vCPUs (AMD EPYC).", "Together these used 5.8 vCPU-minutes."]}}